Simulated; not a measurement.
{"formula": "Ba2Au6InGe", "space_group": "C2/m", "property": "Mössbauer parameters", "of": {"nucleus": "197Au"}, "method": {"name": "r²SCAN", "program": "dft", "known_error": "Those of linear gold(I) were 11 to 38% too small, and those of square-planar gold(III) up to 1.9 mm/s off, most of all where the measured one is near zero."}, "notes": ["Spin–orbit coupling is left out, which can move the gradients at and beside Au and In. In our tests it moved some heavy elements' by next to nothing, and Bi's in Bi₂Se₃ by over half.", "The line was fitted to shifts from −1.47 to +2.45 mm/s, so one outside that range may be further off."], "structure": {"cell": {"a": 12.708, "b": 6.111, "c": 8.68, "beta": 129.83}, "sites": [["Ba", "4i", 0.2501, 0, 0.7986], ["Au", "4i", 0.2509, 0, 0.38], ["Au", "8j", 0.0215, 0.2549, 0.278], ["In", "2a", 0, 0, 0], ["Ge", "2d", 0, 0.5, 0.5]], "relaxed_in": "r²SCAN", "starting_structure": "a calculated one from the Alexandria database"}, "values": {"sites": {"Au1": {"isomer_shift_mm_per_s": null, "quadrupole_splitting_mm_per_s": -1.97, "Vzz_1e21_V_per_m2": -18.6, "asymmetry": 0.06, "Vzz_axis": "at 22° to its shortest bond (to Ge)"}, "Au2": {"isomer_shift_mm_per_s": null, "quadrupole_splitting_mm_per_s": -1.85, "Vzz_1e21_V_per_m2": -17.0, "asymmetry": 0.41, "Vzz_axis": "towards a neighbouring Ge"}}}, "ground_state": {"method": "r²SCAN", "program": "dft", "energy_above_hull_meV_per_atom": 87, "magnetic_order": "none"}, "notes_on_the_results": {"notes": ["The parameters are for atoms at rest. Velocities are for the γ ray of 77.3 keV. The splitting has the sign of eQVzz, for the ground level's tabulated quadrupole moment Q of +547 mb (Stone, IAEA, INDC(NDS)-0833, 2021). A site's number counts its element's sites in the structure's order.", "At Au1 the isomer shift comes out as +3.88 mm/s.", "At Au2 the isomer shift comes out as +3.78 mm/s.", "By Löwdin's projections in the DFT code, Au1's d orbitals hold 9.71 electrons, and dxy + dx²−y² − (dxz + dyz)/2 − dz² is +0.07, with z along the axis of Vzz; Au2's d orbitals hold 9.70 electrons, and dxy + dx²−y² − (dxz + dyz)/2 − dz² is +0.08, with z along the axis of Vzz. These counts move charge from anions to cations, so they compare only between sites with like neighbours, and to about 0.03 electron. A positive imbalance makes Vzz more positive, but uneven p orbitals, which aren't counted, often outweigh it.", "The isomer shift is against a source in Pt, from the density at the nucleus by a straight line that is fitted to the measured shifts of 12 sites. It misses those by nearly a fifth of their range, so the shift isn't given as a value."]}, "run_times": {"this_property": ["r²SCAN single point with electric field gradients (10 atoms, 1,512 k-points): 84 s on 16 vCPUs (Intel Xeon).", "r²SCAN single point with electric field gradients on a coarser k-mesh as a check (10 atoms, 768 k-points): 82 s on 4 vCPUs (Intel Xeon).", "r²SCAN single point (10 atoms, 360 k-points): 20 s on 16 vCPUs (Intel Xeon).", "Together these used 33 vCPU-minutes."]}}